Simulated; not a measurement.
{"film": "amorphous InGaZnO₄ (cooled at 3 K/ps)", "defect": "one added H", "method": "Plane-wave PAW DFT in VASP 6.6.1, with the potentials In_d, Ga_d_GW, Zn, O and H, at 450 eV, in a periodic amorphous cell of about 72 metal atoms, made self-consistent at the one k-point (¼, ¼, ¼). Each run begins with a rough one in PBEsol, which in a charged cell gives a BRMIX warning, as it starts from neutral atoms. Every run is a single point at a structure that r²SCAN relaxed in our DFT code, in a cell that a learned potential had quenched. A defect's structure is a minimum from a search about one site. It needn't be the lowest there, nor its charge the stable one. The cell has one defect for about 100 O, and a uniform background cancels any charge. Its O are matched to the perfect film's by the least movement, which also names any vacant site, and a distance from the defect is from the nearest of that site and its H. r²SCAN and LAK are meta-GGAs, and HSE06 is a screened hybrid. A quadrupole coupling, as NMR sees it, is C_Q = eQV_zz/h, where V_zz is the largest principal value in size of the electric field gradient at the nucleus, with the atoms at rest and no spin. η is that tensor's asymmetry, from 0 to 1, and near 1 the sign of C_Q means little. Q is 2.85783 for ²H, −25.58 for ¹⁷O, 772 for ¹¹⁵In, 107 for ⁷¹Ga and 122 for ⁶⁷Zn, in mb (Pyykkö, Mol. Phys. 116, 1328, 2018), the last good to 8%. The cores are frozen, so their polarisation is left out. The atoms described are any H, any hydroxyl's O, the nearest metal to any H on metal and, where electrons are trapped, the nearby metal or pair of metals whose spheres gain most s electrons in r²SCAN. Beside an H, those must also match the metals that hold the electrons in our DFT code. If that leaves no O or no metal, the most changed one is added, which is that within 4 Å whose 1s level the defect moves most, up or down. In, Ga and Zn count as bonded to O within 2.65, 2.35 and 2.5 Å, and to H within 2.45, 2.2 and 2.25, and H to O within 1.3.", "film's_making": "The film is modelled by 8 cubic, periodic and stoichiometric cells of 168 atoms, with no surface and no hydrogen of their own. A learned potential cooled each from a melt, at 3 K/ps from 1,900 to 700 K, at no pressure. r²SCAN relaxed the cells to zero pressure, though a cube keeps a shear stress of about 1 GPa, and aged them: it put a vacancy (neutral, and +2) or a proton at each O, or a hydride beside each metal atom, relaxed, undid that and relaxed again, and kept any form that was over 0.04 eV lower with no O–O or metal–metal bond. A wider search can still find lower ones. A sputtered or ALD film isn't made so, and its structure may differ.", "known_errors": "Against PySCF's r²SCAN with all electrons in 11 small molecules, the gradients at In, Ga and Zn were on average 10 to 12% too small with the usual potentials, and 2 to 4% with semicore ones, which free the next s and p shells. With either they were about 4% too small at O, and 3% too large at H. In four cells of amorphous InGaZnO₄, semicore potentials raised In's by 10%, Ga's by 9% and Zn's by 4%. No value here is corrected for that. In five defects' cells with the usual potentials, a cutoff of 600 eV or four k-points moved an element's in r²SCAN by under 1% on average. No larger cell was tried, and no second code has repeated a film.", "lab_check": "Against seven measured couplings of Zn, Ga and O in crystalline oxides and hydroxides, r²SCAN's median miss was 20%, which misses our bar of 15%, LAK's 20% and HSE06's 18%. r²SCAN's were 20 to 26% too small at three Ga, 43% at the one Zn, and up to 17% too large at three O. With semicore potentials, which we tried afterwards, its median miss was 18%. We found none at In or H, or in a film.", "series": "Quadrupole couplings: added H atoms in amorphous InGaZnO₄ (cooled at 3 K/ps)", "cell": {"name": "cell 5, site 73, from a later search", "atoms_with_no_defect": "In24 Ga24 Zn24 O96", "side_Å": 12.88, "film's_density_g/cm³": 5.88}, "charge": "+1", "hydrogen_is": "a hydroxyl", "atoms_within_4_Å_of_the_defect_or_described_below,_by_their_numbers_in_this_cell,_xyz_in_Å": "H 168: 0.00 0.00 0.00; O 136: -0.47 0.53 0.75; O 85: 0.84 -0.72 -1.00; Zn 65: -1.80 1.48 -0.23; Zn 50: 1.01 1.44 1.63; Zn 67: -1.17 -0.88 2.03; Ga 31: 2.58 -0.27 -0.36; O 98: -2.16 0.20 -1.65; O 141: -0.35 -2.53 1.36; In 6: 0.55 -2.85 -0.46; In 2: -0.57 -0.93 -2.80; O 123: 2.66 0.48 1.37; O 125: 1.00 3.01 0.27; O 144: -1.44 -2.52 -1.62; O 73: -3.04 -0.74 1.32; O 80: -0.30 1.14 -3.24; O 158: -0.06 -0.30 3.54; O 99: 3.02 -1.98 0.20; In 1: 1.74 1.14 -2.99; In 14: -3.28 -1.38 -0.85; O 74: -1.54 2.95 -1.66; O 131: 3.25 0.77 -1.70", "about_this_form": ["The film doesn't go back once this defect is undone, so its changes include a lasting rearrangement."], "nuclei": [{"nucleus": "²H of atom 168", "is": "a hydroxyl's H", "neighbours_(and_how_many_O_each_metal_has)": "nearest O at 1.032 and 1.50 Å; its O has Zn at 1.90 Å (4 O), Zn at 1.95 Å (4 O), Zn at 2.03 Å (5 O)", "C_Q_MHz": {"r²SCAN": 0.128, "LAK": 0.123, "HSE06": 0.127}, "η": {"r²SCAN": 0.07, "LAK": 0.07, "HSE06": 0.06}}, {"nucleus": "¹⁷O of atom 136", "is": "a hydroxyl's O", "neighbours_(and_how_many_O_each_metal_has)": "Zn at 1.90 Å (4 O), Zn at 1.95 Å (4 O), Zn at 2.03 Å (5 O); H at 1.032 Å", "from_the_defect_Å": 1.03, "in_the_perfect_film": "Zn at 1.89 Å (5 O), Zn at 1.94 Å (4 O), Zn at 1.99 Å (5 O), Zn at 2.10 Å (5 O)", "moved_from_there_Å": 0.86, "in_the_perfect_film_in_r²SCAN": {"C_Q_MHz": -1.68, "η": 0.72}, "C_Q_MHz": {"r²SCAN": -2.98, "LAK": -3.32, "HSE06": -3.01}, "η": {"r²SCAN": 0.91, "LAK": 0.8, "HSE06": 0.9}}, {"nucleus": "⁶⁷Zn of atom 65", "is": "the most changed metal within 4 Å", "neighbours": "O at 1.90, 1.94, 1.98 and 2.06 Å; nearest metal Ga at 2.74 Å", "from_the_defect_Å": 2.34, "in_the_perfect_film": "O at 1.89, 2.04, 2.09, 2.15 and 2.33 Å; nearest metal Ga at 2.87 Å", "moved_from_there_Å": 1.43, "in_the_perfect_film_in_r²SCAN": {"C_Q_MHz": -31.3, "η": 0.45}, "C_Q_MHz": {"r²SCAN": 22.6, "LAK": 22.9, "HSE06": 23.2}, "η": {"r²SCAN": 0.68, "LAK": 0.68, "HSE06": 0.71}}], "other_atoms_within_4_Å": {"columns": "the atom (and its neighbours), its distance from the defect in Å, C_Q in MHz in the perfect film in r²SCAN, the same here in r²SCAN, LAK and HSE06, and η here in r²SCAN", "rows": ["O 85 (In2Ga, was In2GaZn) 1.50 -3.53 -3.46 -3.28 -3.61 0.64", "Zn 50 (4 O) 2.40 -24.4 16.8 17.0 17.2 0.67", "Zn 67 (5 O) 2.50 27.2 -10.8 -11.1 -11.1 0.98", "Ga 31 (4 O) 2.62 -15.8 -19.7 -19.7 -20.4 0.92", "O 98 (In2GaZn) 2.73 -3.60 3.16 3.00 3.28 0.85", "O 141 (InGaZn) 2.90 5.02 4.90 4.50 5.17 0.78", "In 6 (5 O) 2.94 388 374 370 395 0.51", "In 2 (6 O) 3.01 145 179 176 190 0.74", "O 123 (In2GaZn) 3.03 3.11 3.20 3.01 3.34 0.20", "O 125 (InZn3) 3.18 -2.26 -2.94 -2.72 -3.14 0.15", "O 144 (In3Ga) 3.32 -2.76 -2.65 -2.51 -2.77 0.52", "O 73 (In2GaZn) 3.40 -1.95 1.81 1.78 1.86 0.87", "O 80 (In2Ga, was In2GaZn) 3.45 -2.66 -4.64 -4.41 -4.81 0.58", "O 158 (InGaZn, was InGaZn2) 3.56 2.45 4.55 4.20 4.76 0.63", "O 99 (InGaZn) 3.62 2.76 2.90 2.70 3.03 0.11", "In 1 (5 O) 3.64 193 -251 -251 -268 0.34", "In 14 (6 O) 3.66 -108 118 115 124 0.74", "O 74 (In2GaZn, was In2Ga) 3.72 3.90 -1.56 -1.43 -1.66 0.83", "O 131 (InGaZn) 3.75 5.22 5.24 4.75 5.53 0.09"]}, "run_times": ["r²SCAN ground state, with core levels and field gradients, in VASP, 2 runs (168 to 169 atoms): 573 to 863 s each on 16 vCPUs (AMD EPYC).", "LAK ground state, with core levels and field gradients, in VASP (169 atoms): 623 s on 16 vCPUs (Intel Xeon).", "HSE06 ground state, with core levels and field gradients, in VASP (169 atoms): 3,034 s on 16 vCPUs (AMD EPYC)."]}